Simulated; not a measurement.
{"formula": "Fe2Al3Si", "space_group": "Fd-3m", "property": "vacancy", "of": {"defect": "Al vacancy", "ends_as": "Fe on Al's site beside a vacancy of Fe", "charge": 0}, "method": {"name": "r²SCAN supercell, relaxed in a fixed cell", "program": "dft", "known_error": "In 25 pure metals the vacancy's energy was 0.3 eV from the measured one on average and up to 1.1 eV off; no alloy or metallic compound was checked, and of magnetic compounds only two oxides, whose O vacancies were 0.3 and 0.9 eV too high."}, "notes": ["It is in an antiferromagnetic supercell of 96 atoms that repeats every 10.7 Å.", "In the compound the chemical potential of Al is at most its element's, and wherever it is lower, the vacancy costs less by as much.", "The remaining notes are on the crystal's structure and ground state.", "r²SCAN puts the magnetic metals Cr, Fe and Co too low in energy beside many of their compounds, so one that has been made can seem unstable, most of all where that element is among its competing phases.", "r²SCAN can give a metal moments that are too large, or that the real one lacks, and can choose the wrong order."], "values": {"formation_energy_with_its_atom_put_in_its_element_eV": 1.08, "the_same_with_no_atom_moved_eV": 1.74, "element_as": "fcc Al (space group Fm-3m)", "change_of_net_moment_muB": 1.2}, "structure": {"origin_choice": 2, "cell": {"a": 10.727}, "sites": [["Fe", "32e", 0.2148, 0.2148, 0.2148], ["Al", "48f", 0.4232, 0.125, 0.125], ["Si", "16c", 0, 0, 0]], "relaxed_in": "r²SCAN", "starting_structure": "a calculated one from the Materials Project"}, "ground_state": {"method": "r²SCAN", "program": "dft", "energy_above_hull_meV_per_atom": 8, "magnetic_order": "antiferromagnetic"}, "notes_on_the_results": {"notes": ["Relaxing moves the nearest atoms: 4 Fe by between 2.30 Å inwards and 0.07 Å outwards; 2 Si by 0.10 Å inwards on average; 4 Al by 0.08 Å inwards on average. One Fe atom moves into the empty site and leaves its own, so the defect is an antisite beside a vacancy of Fe. The distances that shorten by 0.4 Å or more, to under 3.6 Å, are 1 Fe–Fe from 4.86 to 2.47 Å, 2 Fe–Fe from 3.87 to 2.76 Å, 2 Al–Fe from 4.66 to 2.70 Å, 1 Fe–Si from 4.90 to 2.65 Å and 2 Al–Fe from 4.58 to 2.85 Å.", "A learned potential (PET-OMat) gave DFT its first guess. It also pushed the atoms around this vacancy to look for other minima, and the lowest that it reached in that way led DFT to the form that counts. Such a search can miss a still lower one. Also relaxed: the same site from its first guess, 0.49 eV higher (its largest move is Al's 0.09 Å)."]}, "run_times": {"this_property": ["The learned potential PET-OMat, relaxations of a supercell with a vacancy (95 atoms, 1 defect position): 42 s on 16 vCPUs (AMD EPYC).", "r²SCAN relaxation in a fixed cell, 3 runs (3×3×3 k-mesh, spin-polarised): from 3.2 min (95 atoms, 4 steps) to 4.7 min (95 atoms, 5 steps) on 16 vCPUs (AMD EPYC), summing to 12 min.", "r²SCAN single point, 2 runs (spin-polarised): 32 s (24 atoms, 8×8×8 k-mesh) and 3.4 min (95 atoms, 3×3×3 k-mesh) on 16 vCPUs (AMD EPYC).", "r²SCAN single point (24 atoms, 108 k-points, spin-polarised): 21 s on 4 vCPUs (AMD EPYC).", "r²SCAN single point (95 atoms, 128 k-points, spin-polarised): 7.3 min on 32 vCPUs (AMD EPYC).", "Together these used 8.3 vCPU-hours.", "Its runs, timed or not, include those on the perfect crystal, but not any shared ones behind its element's energy."]}}